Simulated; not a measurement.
{"formula": "BSe2", "space_group": "P2_1/c", "property": "spin–orbit splittings at the band edges", "method": {"name": "r²SCAN with spin–orbit coupling", "program": "dft", "known_error": "In our tests on 11 semiconductors with no atom heavier than tellurium, r²SCAN's split-off energies were typically 5% under the measured ones (in Carrier and Wei, arXiv:cond-mat/0403409), while its gaps are usually too narrow, and its spin splittings have had only one test against measurement (Sakano et al., arXiv:1205.3005)."}, "notes": ["The bands, and so the gap, were made self-consistent with spin–orbit coupling, with no atom moved.", "The crystal has an inversion, which with time reversal keeps every level twofold, so no band's spins are split.", "Coordinates of k are in the reciprocal axes of the conventional cell.", "The remaining notes are on the crystal's structure and ground state.", "The gap in r²SCAN+rVV10 is typically 20 to 30% too narrow, by our tests."], "values": {"r²SCAN_gap_without_the_coupling_eV": 1.96, "r²SCAN_gap_with_the_coupling_eV": 1.96, "valence_top_at": "Γ", "conduction_bottom_at": "zone-boundary point k = (0.5, 0, 0)", "valence_spin_splitting_meV": 0, "valence_spin_splitting_coefficient_α_eV_Å": 0, "conduction_spin_splitting_meV": 0, "conduction_spin_splitting_coefficient_α_eV_Å": 0}, "structure": {"cell": {"a": 7.234, "b": 11.209, "c": 8.024, "beta": 118.05}, "sites": [["B", "4e", 0.0156, 0.1319, 0.251], ["B", "4e", 0.1819, 0.6343, 0.767], ["Se", "4e", 0.0778, 0.1981, 0.7592], ["Se", "4e", 0.2487, 0.5763, 0.2766], ["Se", "4e", 0.251, 0.0348, 0.2758], ["Se", "4e", 0.4047, 0.7371, 0.7879]], "relaxed_in": "r²SCAN+rVV10", "starting_structure": "a calculated one from the Materials Project"}, "ground_state": {"method": "r²SCAN+rVV10", "program": "dft", "energy_above_hull_meV_per_atom": 0, "magnetic_order": "none"}, "notes_on_the_results": {"notes": ["Without the coupling, neither edge is a threefold level that lies clear of the other bands, so no split-off energy is given."]}, "run_times": {"this_property": ["r²SCAN single point (24 atoms, 18 k-points): 18 s on 4 vCPUs (AMD EPYC).", "r²SCAN single point (24 atoms, 90 k-points): 17 s on 16 vCPUs (AMD EPYC).", "r²SCAN single point with band energies, 3 runs (24 atoms, 18 k-points): from 9 s (bands at 23 k-points) to 20 s (bands at 69 k-points) on 16 vCPUs (AMD EPYC), summing to 38 s.", "r²SCAN+SOC single point with band energies (24 atoms, 18 k-points, with a search for the band edges over many further k-points): 27 s on 16 vCPUs (AMD EPYC).", "Together these used 23 vCPU-minutes."]}}